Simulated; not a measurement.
{"title": "Dissociative adsorption, on bare MgO(100): Hf(NMe₂)₄ dissociates at its bond to NMe₂", "sort": "dissociative adsorption", "process": "Steps of this sort occur in chemical vapour and atomic layer deposition. These molecules and this surface are one of many combinations that were calculated for comparison, and need not be a working process.", "equation": "Hf(NMe₂)₄ → Hf(NMe₂)₃* + NMe₂*", "notation": "A star marks what is bound to the surface. NMe₂ is dimethylamido.", "surface": "bare MgO(100)", "molecules": ["Hf(NMe₂)₄, tetrakis(dimethylamido)hafnium (TDMAH)"], "series": [{"series": "on several surfaces: Hf(NMe₂)₄ dissociates at its bond to NMe₂", "what_changes": "the surface", "here": "bare MgO(100)"}, {"series": "on bare MgO(100): M(NMe₂)₄ dissociates at its bond to NMe₂", "what_changes": "the central atom M", "here": "Hf"}, {"series": "on bare MgO(100): HfL₄ dissociates at its bond to L", "what_changes": "the ligand L", "here": "NMe₂"}], "method": {"slab": "The slab was cut from the bulk crystal, with 3 planes, of which the lowest is held. Its back is bare and relaxed. The cell has r²SCAN+rVV10's own lattice constants. For this record DFT relaxed all but the 32 held atoms of the slab's 96 (Mg₄₈O₄₈), in a periodic cell of 11.87 by 11.87 Å at 90° (1.41 nm²) that is 25 Å high.", "dft": "Plane-wave PAW DFT in our DFT code, with a cutoff of 540 eV (around which the plane waves fade out), the Γ point alone, Gaussian smearing of 0.01 eV and a dipole correction. Each gas is one molecule in a box, at the same cutoff. Structures were converged on r²SCAN+rVV10's own forces, to 0.03 eV/Å unless a doubt says otherwise, by our optimiser, in which a learned potential only chooses the next point. Each energy is then a single point with a search for lower electronic states, magnetic ones included. The values in HSE06-D3(BJ), rev-vdW-DF2, RPBE and ωB97M-V are such single points on r²SCAN+rVV10's structures, and not those methods' own minima or saddles. RPBE has no dispersion term, so can put a state that dispersion binds, as it does a large adsorbed molecule, far too high. The values on a finer k-mesh are single points on the same structures. VASP 6.6.1 repeated r²SCAN+rVV10's single points, with its own PAW datasets and a cutoff of 600 eV.", "search": "Paths were searched with the potential PET-MAD (PET-MAD-S 1.6, learned from r²SCAN without spin), with D3(BJ) added. From 2 choices of reacting atoms it relaxed 224 poses with the bonds half made, tried to climb from 40 of them to saddles, and drove the bonds from 52 other starts, and found 44 paths, repeats included. A second learned potential made 91 further searches for saddles and relaxed 200 poses of the adsorbed gas. 2 of the lowest paths were then tried in DFT. The record gives one that runs downhill from the gas if there is one, and otherwise the lowest, preferring those without side reactions. A lower path, or another reaction altogether, may exist. Any barrier between the gas and the path's start wasn't searched for in DFT.", "warnings": "The optimiser's points go through the program's interface for dynamics, which can warn of a trajectory's energy whenever the search jumps to an unrelated structure. A real change of electronic state at a given structure shows against its single point, and is then listed as a doubt."}, "known_errors": ["This sort of step missed our check against measurements. Against 2 measured activation energies of water's and methanol's sticking on Si(001), with zero-point terms added, r²SCAN+rVV10 was off by 0.45 eV on average (123% of their mean size), and too low in each. On the same structures the error was 0.27 eV (74%) in HSE06-D3(BJ), 0.33 eV (92%) in rev-vdW-DF2, 0.15 eV (40%) in RPBE. An apparent activation energy of sticking is only a rough measure of the saddle's energy from the gas. No precursor was checked.", "In 97 random steps of this kind, searched with one potential, a second search with twice the tries found a path more than 0.1 eV lower, or one with no barrier, in 16, where barriers averaged 0.9 eV. Three slower ones hadn't ended, and neither search can find a mechanism that wasn't among its routes.", "On our structures, mostly of non-metals, VASP's single points repeated 133 of r²SCAN+rVV10's barriers to 0.008 eV on average (1% of their mean size), and 159 reaction energies to 0.012 eV (1%). A finer k-mesh moved such values by under 0.01 eV on average (under 1%), and by 0.17 eV at most.", "Energies are electronic ones, extrapolated to no smearing, with no zero-point, thermal or entropy terms and no spin–orbit coupling. They hold for this slab and coverage, and the slab's size wasn't varied for this case."], "reacting_bonds": {"site_and_mechanism": "with the molecule's Hf brought to an O atom bonded to five Mg, and its N to a Mg atom bonded to five O, across the bond between those", "bonds_to_form": ["Hf97–O90", "N108–Mg74"], "bonds_to_break": ["Hf97–N108"], "bonds_free_to_break_or_stay": ["O90–Mg74"]}, "outcome": "No stable product was found. The atoms were dragged into the product's bonding, and fell out of it when they were let go.", "values": [{"quantity": "barrier", "definition": "No saddle was found, in r²SCAN+rVV10. The other methods didn't test that.", "eV": null}, {"quantity": "adsorption energy", "definition": "The energy of the path's start less that of the reactants apart. It's negative where the gas binds, before it reacts. Only places near the reacting sites were searched.", "eV": {"r²SCAN+rVV10": -1.88, "HSE06-D3(BJ)": -2.35, "rev-vdW-DF2": -1.41, "RPBE": 0.97, "ωB97M-V": -2.02, "r²SCAN+rVV10 on a finer k-mesh": -1.87, "r²SCAN+rVV10 in VASP": -1.93}, "agreement": "The slab's 4 methods with dispersion agree on the sign, and span 0.94 eV, or 50% of r²SCAN+rVV10's value. RPBE, without dispersion, has the opposite sign to r²SCAN+rVV10."}], "states": {"about": "All of these are r²SCAN+rVV10's, unless a key names another method. An atom's number is its place in the cell, and a bonded neighbour is any atom within about 1.3 times the sum of the covalent radii, which at a saddle can be a mere contact. Energies count from the surface before the step, with any arriving gas far away. A slab's gap and edges are those of the whole thin slab at its k-points, surface states and underside included, so they aren't the material's own. Where a molecule has no bound empty level, its LUMO is a state of its box. The dipole is the whole cell's, and is positive where its positive end is on top.", "in_order": [{"state": "the surface before the step", "is": "a minimum", "lengths_Å": {"O90–Mg74": 2.1}, "bonded_neighbours_Å": {"Mg74": "O58 2.08, O90 2.10, O89 2.10, O85 2.10, O86 2.10", "O90": "Mg74 2.10, Mg79 2.10, Mg78 2.10, Mg75 2.10, Mg42 2.12"}, "bader_charges_e": {"Mg74": 1.74, "O90": -1.74}, "gap_eV": {"r²SCAN+rVV10": 4.09, "HSE06-D3(BJ)": 4.89}, "band_edges_from_the_vacuum_eV": {"r²SCAN+rVV10": {"highest_filled": -5.45, "lowest_empty": -1.36}, "HSE06-D3(BJ)": {"highest_filled": -6.1, "lowest_empty": -1.22}}, "dipole_e_Å": 0.0}, {"state": "the arriving gas", "is": "a molecule of HfC₈H₂₄N₄", "lengths_Å": {"Hf97–N108": 2.04}, "bonded_neighbours_Å": {"Hf97": "N99 2.03, N117 2.03, N126 2.04, N108 2.04", "N108": "C107 1.44, C109 1.45, Hf97 2.04"}, "bader_charges_e": {"Hf97": 2.4, "N108": -1.27}, "homo_lumo_gap_eV": {"r²SCAN+rVV10": 4.44, "HSE06-D3(BJ)": 4.79}}, {"state": "the path's start", "is": "a minimum", "energy_eV": -1.88, "lengths_Å": {"Hf97–O90": 2.23, "N108–Mg74": 2.29, "Hf97–N108": 2.15, "O90–Mg74": 2.17}, "bonded_neighbours_Å": {"Mg74": "O85 2.07, O89 2.11, O86 2.15, O90 2.17, O58 2.26, N108 2.29", "O90": "Mg79 2.17, Mg74 2.17, Mg78 2.21, Mg75 2.24, Mg42 2.54, Hf97 2.23", "Hf97": "N117 2.07, N99 2.09, N108 2.15, N126 2.15, O90 2.23", "N108": "C109 1.46, C107 1.46, Hf97 2.15, Mg74 2.29"}, "bader_charges_e": {"Mg74": 1.75, "O90": -1.65, "Hf97": 2.46, "N108": -1.28, "sum over the atoms from the gas": -0.23}, "gap_eV": {"r²SCAN+rVV10": 3.17, "HSE06-D3(BJ)": 3.88}, "dipole_e_Å": 0.0, "other_bonds_since_the_reactants": "Mg75–N117 and Mg79–N126 formed"}, {"state": "the path's end", "is": "no minimum, but the point to which the atoms were dragged", "energy_eV": -0.96, "lengths_Å": {"Hf97–O90": 2.08, "N108–Mg74": 2.1, "Hf97–N108": 2.88, "O90–Mg74": 2.29}, "other_bonds_since_the_reactants": "Mg75–N117 and Mg79–N126 formed, and Mg42–O90 parted"}]}, "structures": {"about": "Positions in Å of the reacting groups and the atoms that hold them, with the vacuum along +z. The slab is periodic in its plane, so two bonded atoms may be printed a cell apart. The minima and saddles are r²SCAN+rVV10's.", "the path's start": "Mg42 7.39 4.45 8.09; O58 5.93 2.98 8.16; Mg74 5.90 2.89 10.41; Mg75 5.83 6.01 10.26; Mg78 8.92 2.92 10.18; Mg79 8.95 5.94 10.41; O85 4.42 1.45 10.24; O86 4.42 4.44 10.25; O89 7.43 1.46 10.18; O90 7.39 4.45 10.64; Hf97 7.03 4.81 12.80; C98 6.31 5.52 15.81; N99 7.10 4.74 14.89; C100 7.98 3.88 15.65; H101 5.70 4.88 16.47; H102 6.95 6.14 16.47; H103 5.63 6.20 15.29; H104 8.65 4.46 16.31; H105 8.60 3.26 15.01; H106 7.41 3.20 16.31; C107 5.00 2.55 13.40; N108 6.24 2.81 12.68; C109 7.20 1.79 13.09; H110 5.11 2.68 14.49; H111 4.20 3.21 13.06; H112 4.66 1.52 13.21; H113 8.21 1.99 12.72; H114 6.93 0.79 12.71; H115 7.26 1.71 14.19; C116 4.17 5.99 12.98; N117 5.57 6.27 12.66; C118 5.84 7.67 12.98; H119 3.88 5.01 12.60; H120 3.53 6.75 12.52; H121 3.97 6.01 14.06; H122 6.81 7.98 12.59; H123 5.07 8.31 12.53; H124 5.82 7.87 14.06; C125 9.28 6.85 13.40; N126 9.03 5.60 12.68; C127 10.07 4.66 13.09; H128 8.60 7.63 13.06; H129 9.16 6.74 14.49; H130 10.30 7.21 13.20; H131 9.89 3.65 12.71; H132 11.06 4.95 12.71; H133 10.15 4.60 14.19"}, "run_times": ["search for the step's paths with the learned potential PET-MAD and D3(BJ) (133 atoms): 13,131 s on 16 vCPUs (AMD EPYC).", "first guesses at the step's saddles with the learned potential PET-MAD and D3(BJ) (133 atoms): 822 s on 16 vCPUs (AMD EPYC).", "searches for saddles and their ends with a learned potential, and not DFT, 2 runs (133 atoms): 32 to 289 s each on one shared H100.", "relaxations with a learned potential, and not DFT, 2 runs (133 atoms): 56 to 94 s each on one shared H100.", "checks of the proposed structures with the learned potential PET-MAD and D3(BJ), 2 runs (133 atoms): 17 to 39 s each on 8 vCPUs (AMD EPYC).", "r²SCAN+rVV10 relaxation in our DFT code, with the learned potential PET-MAD choosing the steps, 6 runs (96 to 133 atoms): 44 to 216 s each on 16 vCPUs (AMD EPYC).", "r²SCAN+rVV10 single point in our DFT code, with a search for lower electronic states, 10 runs (96 to 133 atoms): 53 to 188 s each on 16 vCPUs (AMD EPYC, Intel Xeon).", "r²SCAN+rVV10 relaxation of a molecule in our DFT code, with the learned potential PET-MAD choosing the steps (37 atoms): 97 s on 16 vCPUs (AMD EPYC).", "r²SCAN+rVV10 single point of a molecule in our DFT code, with a search for lower electronic states, 2 runs (37 atoms): 53 to 132 s each on 16 vCPUs (AMD EPYC, Intel Xeon).", "r²SCAN+rVV10 search for saddles and their ends in our DFT code, with the learned potential PET-MAD choosing the steps (133 atoms): 578 s on 16 vCPUs (AMD EPYC).", "search for the lowest product with the learned potential PET-MAD and D3(BJ) (133 atoms): 384 s on 16 vCPUs (AMD EPYC).", "rev-vdW-DF2 single point of a molecule in our DFT code, with a search for lower electronic states (37 atoms): 39 s on 16 vCPUs (AMD EPYC).", "RPBE single point of a molecule in our DFT code, with a search for lower electronic states (37 atoms): 22 s on 16 vCPUs (AMD EPYC).", "HSE06-D3(BJ) single point of a molecule in our DFT code, with a search for lower electronic states (37 atoms): 14 s on one H200.", "ωB97M-V single point of a molecule in our DFT code, with a search for lower electronic states (37 atoms): 29 s on one H200.", "rev-vdW-DF2 single point in our DFT code, with a search for lower electronic states, 2 runs (96 to 133 atoms): 35 to 79 s each on 16 vCPUs (AMD EPYC).", "RPBE single point in our DFT code, with a search for lower electronic states, 2 runs (96 to 133 atoms): 22 to 34 s each on 16 vCPUs (AMD EPYC).", "HSE06-D3(BJ) single point in our DFT code, with a search for lower electronic states, 2 runs (96 to 133 atoms): 11 to 14 s each on one H200.", "ωB97M-V single point in our DFT code, with a search for lower electronic states, 2 runs (96 to 133 atoms): 21 to 26 s each on one H200.", "r²SCAN+rVV10 force constants by finite differences in our DFT code, 3 runs (37 to 133 atoms): 347 to 953 s each on 16 vCPUs (AMD EPYC)."]}